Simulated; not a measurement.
{"formula": "La8Mg2Zn", "space_group": "C2/m", "property": "relaxed structure and formation energy", "method": {"name": "r²SCAN", "program": "dft", "known_error": "On alloys and other crystals with few anions or none in our tests, it missed measured formation enthalpies by 0.05 eV per atom and volumes by 1.5% on average. Its competing phases and elements may have used any of our builds. Put on one zero, their energies agreed within 0.13 meV per atom in nine of ten, but about one magnetic run in fifty ended in another state."}, "notes": ["The hull is built from a list of measured and predicted phases of these elements, in the same method. Most of those were relaxed by a learned potential and then loosely by DFT, which in a few left the potential's cell as it was.", "The states at the Fermi level are averaged over about 0.1 eV.", "A label such as La1 counts that element's sites, in the structure's order.", "The formation energy is relative to double hcp La, hcp Mg and hcp Zn.", "Our list of phases has no other structure of this formula, so none was compared."], "values": {"formation_energy_eV_per_atom": -0.073, "energy_above_hull_meV_per_atom": 47, "cohesive_energy_eV_per_atom": 3.38, "band_gap_eV": 0.0, "states_at_fermi_level_per_eV_per_atom": 1.02, "unenhanced_sommerfeld_coefficient_mJ_per_K2_per_mol_of_atoms": 2.4, "density_g_per_cm3": 5.53, "volume_Å3_per_atom": 33.43, "magnetic_order": "none", "dimensions_of_bonding": 3, "is_polar": false, "nearest_neighbours_Å": {"La–Mg": 3.31, "La–Zn": 3.31}, "neighbours": {"La1": "3 Mg (1 at 3.36 and 2 at 3.53 Å), 1 Zn at 3.36 Å and 9 La at 3.63 to 4.11 Å", "La2": "1 Zn at 3.31 Å, 10 La at 3.39 to 4.11 Å and 1 Mg at 3.41 Å", "La3": "3 Mg (1 at 3.36 and 2 at 3.52 Å), 2 Zn at 3.40 Å and 8 La at 3.70 to 4.08 Å", "La4": "1 Mg at 3.31 Å and 10 La at 3.39 to 4.08 Å", "Mg": "8 La at 3.31 to 3.53 Å and 2 Mg at 3.67 Å", "Zn": "8 La (2 at 3.31, 2 at 3.36 and 4 at 3.40 Å) [cube]"}, "lowest_mixture_of_other_formulas": [{"formula": "La4Mg", "space_group": "I4/mmm", "share_of_atoms": 0.606, "formation_energy_eV_per_atom": -0.065, "structure_is_from": "the Materials Project"}, {"formula": "La2Zn", "space_group": "I4/mmm", "share_of_atoms": 0.273, "formation_energy_eV_per_atom": -0.242, "structure_is_by_analogy": true}, {"formula": "LaMg", "space_group": "Pm-3m", "share_of_atoms": 0.121, "formation_energy_eV_per_atom": -0.125, "structure_is_from": "the Materials Project"}], "energy_above_that_mixture_meV_per_atom": 47}, "structure": {"cell": {"a": 17.128, "b": 5.572, "c": 9.022, "beta": 121.34}, "sites": [["La", "4i", 0.0846, 0, 0.4299], ["La", "4i", 0.1786, 0, 0.952], ["La", "4i", 0.3696, 0, 0.8245], ["La", "4i", 0.426, 0, 0.2805], ["Mg", "4i", 0.2689, 0, 0.3902], ["Zn", "2a", 0, 0, 0]], "relaxed_in": "r²SCAN", "before_relaxation": {"source": "a calculated one from the Alexandria database", "space_group": "C2/m", "cell": {"a": 16.99, "b": 5.611, "c": 8.976, "beta": 121.3}, "sites": [["La", "4i", 0.0861, 0, 0.4346], ["La", "4i", 0.1786, 0, 0.9497], ["La", "4i", 0.3696, 0, 0.8222], ["La", "4i", 0.4265, 0, 0.2778], ["Mg", "4i", 0.2687, 0, 0.3876], ["Zn", "2a", 0, 0, 0]]}}, "notes_on_the_results": {"notes": ["DFT reaches this structure both by itself and after a learned potential has taken the relaxation's first steps. No distortion of lower symmetry was looked for, except any that an order of spins or orbitals brings, so the crystal may be unstable against one.", "No lower state came from starting with parallel or opposed spins."]}, "run_times": {"relaxation_and_ground_state": ["The learned potential PET-MAD, first guess at the structure, which DFT may not use (11 atoms): 14 s on 4 vCPUs (AMD EPYC).", "r²SCAN single point, 3 runs (11 atoms): from 20 s (96 k-points, light settings) to 26 s (24 k-points, spin-polarised) on 4 vCPUs (AMD EPYC), summing to 71 s.", "r²SCAN single point, 16 runs (11 atoms): from 15 s to 24 s (both of those: 96 k-points, spin-polarised, light settings) on 16 vCPUs (AMD EPYC), summing to 4.9 min.", "r²SCAN relaxation, 2 runs (11 atoms): 13 s (45 k-points, 4 steps) and 20 s (120 k-points, 6 steps) on 16 vCPUs (AMD EPYC).", "r²SCAN single point with band energies (11 atoms, 120 k-points, bands at 180 k-points): 36 s on 16 vCPUs (AMD EPYC).", "Together these used 1.7 vCPU-hours."]}}